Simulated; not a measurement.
{"formula": "HfZrFe2", "space_group": "P4/mmm", "property": "altermagnetism and spin splitting", "method": {"name": "r²SCAN", "program": "dft", "known_error": "Its classing of a given order agreed with a second analysis for all 137 antiferromagnets in our tests, so it is as sure as the calculated order and structure."}, "notes": ["In the calculated order, spins are opposed in all of the Fe–Fe pairs at 3.13 Å and in none at 3.18 Å. The real crystal's pattern can be another.", "The values leave out spin–orbit coupling.", "The remaining notes are on the crystal's structure and ground state.", "r²SCAN puts the magnetic metals Cr, Fe and Co too low in energy beside many of their compounds, so one that has been made can seem unstable, most of all where that element is among its competing phases.", "r²SCAN can give a metal moments that are too large, or that the real one lacks, and can choose the wrong order."], "structure": {"cell": {"a": 4.49, "c": 3.128}, "sites": [["Hf", "1a", 0, 0, 0], ["Zr", "1c", 0.5, 0.5, 0], ["Fe", "2e", 0, 0.5, 0.5]], "relaxed_in": "r²SCAN", "starting_structure": "a calculated one from the Alexandria database"}, "values": {"is_altermagnet": false, "largest_spin_moment_within_a_sphere_μB": 1.25, "best_other_order_less_best_altermagnet_meV_per_magnetic_atom": -46}, "ground_state": {"method": "r²SCAN", "program": "dft", "energy_above_hull_meV_per_atom": 117, "magnetic_order": "antiferromagnetic"}, "notes_on_the_results": {"notes": ["It isn't an altermagnet, since a translation takes one spin's atoms to the other's, which makes the two spins' bands the same at every k-point. Of the orders that were searched, the best altermagnet lies 46 meV per Fe higher. That compares the best order of each sort on the structure and k-points of the search's rougher runs, and so leaves out what each gains by relaxing."]}}